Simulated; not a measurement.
{"material": "amorphous SiO₂/largely crystalline HfO₂ with an oxide layer of 50% Pb and 50% Sr", "family": "dipole layers between amorphous silica and largely crystalline hafnia", "design": {"dopant": "Sr", "codopant": "Pb", "share": 50}, "added_cations_1e14_per_cm2": {"Pb": 3.63, "Sr": 3.63}, "method": "Learned potentials made this structure. NEP89 quenched the two films, and PET-MAD relaxed them, and then, with every mass set to 25 u, melted the middle of the stack at 5000 K, held it at 3200 K for 4.5 ps, cooled it to 1400 K in 9 ps and then to 100 K, and relaxed it. r²SCAN at 500 eV (PAW, Γ point, dipole correction) then relaxed it for up to 12 steps, towards 0.12 eV/Å. Atoms tagged 0 stayed where the potentials put them, and those tagged 2 moved as one body. The undoped stacks' and crystalline oxides' values were calculated beforehand in the DFT code, with the same PAW files. A threshold shift is the vacuum step of a blank, which is the same stack with a layer of HfO₂, less this stack's.", "check_against_measurements": "This method missed its check: for six elements, differences between mean shifts were 0.32 V off, where 0.25 was allowed and predicting no change gives 0.44. That supports a large change's direction, and not its size. The other quantities are unchecked. No measured shift was compared for Pb. Measured with Sr alone, in other stacks: the most negative of five caps of unknown dose (Kirsch et al., Applied Physics Letters, 2008), whose shifts were 0.25 to 0.6 V in size (Sivasubramani et al., VLSI Symposium 2007).", "limits": "There is no silicon channel, gate metal or fixed charge, and the layer was put at the interface by hand. The potentials have no explicit long-range electrostatics. PET-MAD's energies favour large dipoles more than r²SCAN's do, so it probably exaggerates differences between layers. The slab's free faces can set its gap. The melt's height is fixed by an assumed volume for each oxide, which the added thickness mostly repeats.", "note": "This is one small glass. Its step scatters from glass to glass by 0.6 to 1.2 V, depending on the layer, so only the mean of many is a prediction. A state's shares are as the DFT code divides it among the atoms, and another division would give other shares.", "zero_of_the_shifts": "The blank only adds HfO₂ to HfO₂, which should shift nothing, yet its vacuum step lies 0.26 ± 0.05 V from that of the stack with no layer, for an unknown cause. So the zero of these shifts is unsure by about that much, and those from the blank were mostly more negative than the measured ones.", "threshold_shift_of_all_cells_V": {"mean": -1.064, "standard_error": 0.081, "cells": 126, "mean_from_the_stack_with_no_layer": -0.791}, "r2SCAN": {"vacuum_step_hafnia_less_silica_eV": -1.002, "slab_gap_eV": 3.829, "highest_filled_state_shares": {"O": 0.74, "Si": 0.01, "Hf": 0.03, "Sr": 0.01, "Pb": 0.21}, "lowest_empty_state_shares": {"O": 0.4, "Si": 0.02, "Hf": 0.11, "Sr": 0.02, "Pb": 0.44}, "threshold_shift_V": -0.828, "largest_force_left_eV_per_angstrom": 0.101, "dopants": {"Pb": {"effective_coordination_number": 4.19, "oxygen_bond_angstrom": 2.413, "share_of_its_oxygens_on_Si": 0.53, "share_of_its_oxygens_on_Hf": 0.71}, "Sr": {"effective_coordination_number": 4.93, "oxygen_bond_angstrom": 2.516, "share_of_its_oxygens_on_Si": 0.79, "share_of_its_oxygens_on_Hf": 0.47}}, "Si_O_Si_bridges": 39, "oxygens_on_one_Si": 18, "O_O_bonds": 0}, "structure_from_the_learned_potentials": {"cell_angstrom": [10.5, 10.5, 29.0], "elements": "O O Si O O Si O O O O Si Si O Si O O Si Si Si O Si O O O Si Si O O O O Si Si O O O O Si O O O O O Si O Si Si O Si O O O O Si O O O O O O O O Si O Si Si Si O O Si O O O O O Hf O O O O O O Hf Hf Hf Hf O Hf Hf O O O O O O O Hf O Hf O O O O O O Hf O Hf Hf O O Hf O Hf O O O O O Hf Hf Hf O O Hf O O O Hf O O O Hf Hf O O Hf O O O O Hf Hf O O O Sr Pb Sr O Sr O O Sr Pb Pb O O O O Pb", "tags": "1001110011011110011100101001010001101000000101000011000101100111111101012112212121111221111122222121122112221122212211111111222211122122121122221111111111111111", "positions_angstrom": [[9.681, 1.721, 10.929], [4.109, 6.675, 7.272], [1.584, 4.051, 7.795], [3.059, 0.681, 17.96], [4.454, 5.322, 10.803], [1.675, 4.468, 10.989], [2.352, 7.379, 5.518], [8.678, 5.124, 7.412], [2.405, 3.298, 11.874], [6.45, 3.738, 10.869], [1.629, 8.667, 6.239], [10.214, 0.811, 12.22], [3.578, 8.592, 17.44], [1.101, 8.784, 9.319], [6.048, 1.923, 15.136], [1.655, 8.47, 7.865], [7.398, 9.168, 8.328], [3.937, 10.137, 17.036], [1.741, 0.311, 10.316], [3.77, 4.788, 13.458], [3.836, 0.393, 6.097], [2.869, 3.189, 7.327], [0.272, 0.607, 18.615], [0.127, 3.354, 7.631], [3.732, 5.851, 12.175], [7.943, 5.652, 6.048], [7.91, 9.407, 5.228], [0.509, 10.342, 9.35], [6.96, 10.434, 7.408], [2.455, 9.291, 10.242], [5.672, 6.67, 7.692], [6.789, 10.482, 5.787], [5.194, 10.15, 5.547], [2.644, 1.494, 9.775], [0.153, 0.324, 15.988], [5.534, 3.272, 6.453], [10.274, 10.129, 17.346], [0.074, 8.82, 5.751], [6.182, 8.06, 8.387], [6.534, 6.389, 6.36], [7.602, 4.289, 5.176], [2.514, 9.981, 5.845], [3.943, 3.288, 6.097], [4.003, 0.038, 15.452], [9.007, 8.393, 5.954], [4.802, 1.122, 14.431], [3.984, 0.674, 7.702], [2.973, 6.073, 6.266], [8.116, 2.613, 7.079], [3.692, 1.853, 5.343], [0.095, 4.3, 11.371], [1.8, 4.335, 9.398], [9.042, 3.619, 7.926], [3.614, 4.779, 5.443], [7.008, 1.477, 5.143], [4.373, 7.186, 12.756], [8.846, 6.849, 5.401], [2.17, 5.879, 11.638], [1.258, 0.461, 11.849], [8.65, 8.45, 7.552], [5.913, 5.393, 8.66], [4.164, 1.486, 9.128], [8.79, 3.612, 9.517], [9.376, 3.315, 10.98], [2.765, 3.458, 13.483], [5.388, 4.348, 9.855], [0.154, 7.75, 10.033], [4.654, 3.056, 9.149], [7.038, 2.917, 5.912], [7.725, 9.57, 9.851], [1.665, 5.462, 7.017], [5.102, 0.604, 10.063], [0.592, 6.024, 23.851], [6.639, 5.139, 14.829], [8.665, 4.123, 19.408], [8.233, 7.765, 21.842], [5.512, 0.77, 22.037], [6.982, 10.274, 19.607], [8.277, 2.514, 23.797], [5.478, 10.458, 17.522], [0.587, 2.524, 23.856], [6.94, 9.008, 17.824], [3.409, 7.885, 19.502], [1.736, 4.457, 19.84], [4.926, 4.447, 18.842], [0.585, 9.527, 23.857], [6.985, 4.265, 23.424], [7.179, 7.025, 20.106], [1.644, 6.572, 19.539], [1.653, 9.057, 19.765], [5.387, 0.342, 13.138], [9.596, 2.492, 20.305], [8.233, 4.263, 21.839], [8.277, 9.51, 23.803], [5.512, 4.27, 22.034], [1.735, 7.775, 23.428], [0.262, 0.772, 22.04], [2.264, 0.479, 19.845], [2.982, 7.781, 21.841], [8.613, 3.071, 15.335], [1.802, 2.412, 19.83], [8.232, 0.762, 21.844], [5.512, 7.773, 22.036], [5.488, 2.757, 17.711], [5.707, 1.325, 19.128], [0.26, 7.775, 22.041], [4.397, 2.52, 22.323], [6.983, 7.765, 23.427], [8.318, 7.708, 18.654], [10.152, 1.727, 13.511], [1.733, 0.775, 23.431], [8.282, 6.009, 23.797], [9.648, 2.519, 22.326], [7.461, 2.281, 19.226], [5.836, 2.518, 23.851], [3.028, 9.526, 23.802], [5.403, 5.19, 17.094], [4.615, 2.601, 20.19], [6.675, 3.663, 16.217], [10.5, 7.802, 19.426], [9.876, 3.719, 13.999], [5.726, 7.873, 19.029], [2.983, 4.335, 18.368], [8.781, 0.73, 19.676], [2.983, 4.273, 21.838], [3.033, 6.025, 23.792], [3.03, 2.528, 23.8], [9.65, 6.019, 22.325], [9.585, 9.425, 20.295], [9.353, 6.08, 20.236], [4.229, 6.058, 20.171], [9.646, 9.522, 22.329], [6.982, 0.765, 23.428], [4.064, 9.755, 20.175], [5.839, 6.018, 23.848], [4.4, 6.022, 22.32], [8.072, 4.382, 17.504], [0.262, 4.27, 22.04], [0.109, 4.272, 18.704], [6.793, 5.161, 19.71], [1.738, 4.272, 23.426], [4.396, 9.522, 22.327], [5.835, 9.518, 23.855], [2.983, 0.779, 21.845], [6.864, 8.148, 16.048], [6.933, 1.357, 11.271], [8.554, 6.378, 16.022], [8.454, 0.642, 14.966], [3.612, 2.2, 14.028], [4.858, 6.797, 15.411], [0.104, 8.559, 17.574], [9.162, 10.108, 12.429], [4.584, 9.229, 11.479], [1.296, 2.492, 17.336], [8.882, 8.181, 11.231], [8.608, 10.353, 17.568], [1.417, 3.775, 14.327], [9.251, 5.6, 13.913], [8.485, 3.473, 12.333], [7.206, 5.391, 12.667]]}, "structure_after_r2SCAN": {"cell_angstrom": [10.5, 10.5, 29.0], "elements": "O O Si O O Si O O O O Si Si O Si O O Si Si Si O Si O O O Si Si O O O O Si Si O O O O Si O O O O O Si O Si Si O Si O O O O Si O O O O O O O O Si O Si Si Si O O Si O O O O O Hf O O O O O O Hf Hf Hf Hf O Hf Hf O O O O O O O Hf O Hf O O O O O O Hf O Hf Hf O O Hf O Hf O O O O O Hf Hf Hf O O Hf O O O Hf O O O Hf Hf O O Hf O O O O Hf Hf O O O Sr Pb Sr O Sr O O Sr Pb Pb O O O O Pb", "tags": "1001110011011110011100101001010001101000000101000011000101100111111101012112212121111221111122222121122112221122212211111111222211122122121122221111111111111111", "positions_angstrom": [[9.764, 1.732, 10.846], [4.109, 6.675, 7.272], [1.584, 4.051, 7.795], [3.245, 0.7, 17.768], [4.446, 5.325, 10.76], [1.697, 4.489, 10.973], [2.352, 7.379, 5.518], [8.678, 5.124, 7.412], [2.445, 3.317, 11.833], [6.439, 3.714, 10.838], [1.629, 8.667, 6.239], [10.271, 0.848, 12.16], [3.736, 8.602, 17.233], [1.072, 8.768, 9.307], [6.152, 1.98, 14.978], [1.655, 8.47, 7.865], [7.398, 9.168, 8.328], [4.098, 10.147, 16.843], [1.728, 0.305, 10.25], [3.829, 4.806, 13.407], [3.836, 0.393, 6.097], [2.869, 3.189, 7.327], [0.444, 0.616, 18.367], [0.127, 3.354, 7.631], [3.757, 5.868, 12.134], [7.943, 5.652, 6.048], [7.91, 9.407, 5.228], [0.472, 10.32, 9.32], [6.96, 10.434, 7.408], [2.434, 9.287, 10.192], [5.672, 6.67, 7.692], [6.789, 10.482, 5.787], [5.194, 10.15, 5.547], [2.594, 1.511, 9.701], [0.275, 0.294, 15.71], [5.534, 3.272, 6.453], [10.44, 10.144, 17.096], [0.074, 8.82, 5.751], [6.182, 8.06, 8.387], [6.534, 6.389, 6.36], [7.602, 4.289, 5.176], [2.514, 9.981, 5.845], [3.943, 3.288, 6.097], [4.137, 0.042, 15.265], [9.007, 8.393, 5.954], [4.914, 1.17, 14.296], [3.984, 0.674, 7.702], [2.973, 6.073, 6.266], [8.116, 2.613, 7.079], [3.692, 1.853, 5.343], [0.122, 4.302, 11.361], [1.809, 4.36, 9.383], [9.042, 3.619, 7.926], [3.614, 4.779, 5.443], [7.008, 1.477, 5.143], [4.403, 7.203, 12.704], [8.846, 6.849, 5.401], [2.184, 5.899, 11.629], [1.297, 0.437, 11.8], [8.65, 8.45, 7.552], [5.913, 5.393, 8.66], [4.142, 1.496, 9.118], [8.785, 3.633, 9.51], [9.412, 3.311, 10.947], [2.834, 3.478, 13.433], [5.384, 4.339, 9.836], [0.129, 7.726, 10.008], [4.638, 3.06, 9.122], [7.038, 2.917, 5.912], [7.734, 9.579, 9.842], [1.665, 5.462, 7.017], [5.054, 0.608, 10.062], [0.776, 6.033, 23.624], [6.752, 5.21, 14.676], [8.829, 4.133, 19.199], [8.416, 7.774, 21.615], [5.695, 0.779, 21.81], [7.162, 10.281, 19.381], [8.46, 2.522, 23.57], [5.644, 10.464, 17.306], [0.77, 2.533, 23.629], [7.106, 9.025, 17.616], [3.574, 7.894, 19.292], [1.899, 4.474, 19.641], [5.089, 4.446, 18.676], [0.768, 9.536, 23.63], [7.168, 4.274, 23.197], [7.353, 7.045, 19.887], [1.82, 6.588, 19.28], [1.816, 9.072, 19.554], [5.503, 0.396, 13.008], [9.782, 2.497, 20.08], [8.416, 4.272, 21.612], [8.46, 9.519, 23.576], [5.695, 4.279, 21.807], [1.918, 7.784, 23.201], [0.445, 0.781, 21.813], [2.421, 0.497, 19.629], [3.166, 7.79, 21.614], [8.71, 3.103, 15.214], [1.964, 2.432, 19.619], [8.416, 0.771, 21.617], [5.695, 7.782, 21.809], [5.671, 2.774, 17.533], [5.873, 1.322, 18.926], [0.443, 7.784, 21.814], [4.58, 2.529, 22.096], [7.166, 7.774, 23.2], [8.484, 7.726, 18.43], [10.259, 1.807, 13.412], [1.916, 0.784, 23.204], [8.465, 6.018, 23.57], [9.831, 2.528, 22.099], [7.628, 2.287, 19.038], [6.019, 2.527, 23.624], [3.211, 9.535, 23.575], [5.527, 5.215, 16.933], [4.784, 2.606, 19.982], [6.798, 3.72, 16.046], [10.674, 7.82, 19.191], [9.965, 3.768, 13.896], [5.897, 7.875, 18.808], [3.145, 4.322, 18.174], [8.966, 0.742, 19.444], [3.166, 4.282, 21.611], [3.216, 6.034, 23.565], [3.214, 2.537, 23.573], [9.833, 6.028, 22.098], [9.758, 9.439, 20.071], [9.53, 6.092, 20.012], [4.385, 6.061, 19.957], [9.829, 9.531, 22.102], [7.165, 0.774, 23.202], [4.245, 9.774, 19.946], [6.022, 6.027, 23.621], [4.583, 6.03, 22.093], [8.204, 4.44, 17.323], [0.445, 4.278, 21.813], [0.28, 4.285, 18.485], [6.96, 5.188, 19.517], [1.921, 4.281, 23.199], [4.579, 9.531, 22.1], [6.018, 9.527, 23.628], [3.166, 0.788, 21.618], [7.014, 8.201, 15.824], [6.967, 1.344, 11.179], [8.678, 6.446, 15.849], [8.523, 0.672, 14.826], [3.691, 2.22, 13.945], [4.949, 6.858, 15.293], [0.273, 8.578, 17.351], [9.179, 10.187, 12.402], [4.52, 9.267, 11.501], [1.49, 2.57, 17.136], [8.903, 8.23, 11.251], [8.772, 10.361, 17.343], [1.502, 3.806, 14.294], [9.34, 5.637, 13.723], [8.505, 3.449, 12.283], [7.287, 5.423, 12.532]]}, "run_times": ["melt and quench of 2 cells with the learned potential PET-MAD, 64 runs (160 atoms): 3,573 to 6,079 s each on 4 vCPUs (AMD EPYC, Intel Xeon).", "r²SCAN relaxation, 128 runs (160 atoms): 104 to 586 s each on 16 vCPUs (AMD EPYC, Intel Xeon).", "HSE06 single point, 4 runs (160 atoms): 405 to 635 s each on 16 vCPUs (AMD EPYC)."]}